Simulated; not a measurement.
{"material": "amorphous Al₁O₁.₂₉N₀.₁₄ on GaN", "family": "amorphous insulators on GaN and silicon carbide", "design": {"channel": "GaN", "host": "Al", "guest": null, "share": 0.4, "nitrogen": 0.1}, "what": "one periodic stack of amorphous Al₁O₁.₂₉N₀.₁₄ and GaN(0001), with two interfaces", "formula": "Al55Ga120H18N129O78", "method": "Quenched from the melt with the learned potential PET-MAD, and partly relaxed in r²SCAN with the channel's inner planes held. The barriers use this stack's line-up, HSE06 edges for the channel, and dielectric-dependent PBE0 edges for the vibrating glass. The channel is two mirrored halves, whose backs are capped with hydrogen and face each other across a gap.", "check_against_measurements": {"summary": "Barriers for holes were compared with 18 photoemission values from three groups, mostly of simple oxides on GaN. A change of insulator within one group's values was 0.63 eV off, against 1.03 eV for predicting no change, but among the metal oxides alone it was hardly better than predicting no change. Barriers for electrons failed the same check (1.6 eV off, no better than no change), and oxynitrides, the interface's own dipole and the other properties are unchecked.", "properties": {"barrier for holes": {"bar": "missed, with an error in a change of 0.63 eV, where 0.5 was allowed and predicting no change gives 1.03", "least_change_taken_as_resolved": "0.65 eV"}}, "failed": {"barrier for electrons": "an error in a change of 1.63 eV, against a bar of 0.50 and 1.60 for predicting no change"}}, "known_limit": "Against 12 measured cases on GaN and SiC, ten of this method's conduction edges were within about 0.8 eV, as often high as low. MgO's was about 3 eV too low, and that of an oxide of Al and Ti 1.5 eV too high. So a change in the barrier for electrons between insulators was no better than predicting none.", "caveats": ["By our own rule, a cell is partly crystallised if its cations' strongest Bragg peak is over half a perfect crystal's. Glassy ones have 0.15 to 0.4 of it, and some lie between.", "The hybrid's gaps of these glasses can miss those of real films by about 2 eV either way. Silica's is 9.9 eV against a measured 8.9 (Afanas'ev and Stesmans, 2000), and MgO's barriers on GaN are 2.3 eV for holes and 0.1 for electrons, against a measured 1.2 and 2.8 (Supardan and colleagues, 2019)."], "against_photoemission": "This very pair wasn't compared. In the check's Al₂O₃ on GaN, the insulator's conduction edge over the channel's valence edge is 0.13 eV above the median of 3 series of measurements (whose values span 0.8 eV), and the barrier for holes is within 0.1 eV of the median of 2 series of measurements (whose values span 0.8 eV). Nitrogen moves the valence edge, and this design may miss by another amount.", "quench_ps": 13.8, "partly_crystallised": false, "strongest_bragg_peak_of_the_cations": 0.37, "barriers_ev": {"electrons": 1.965, "holes": 1.363}, "r2scan_gap_at_one_k_point_ev": 2.201, "largest_force_left_ev_angstrom": 0.146, "structure_from_learned_potential": {"lattice_angstrom": [[9.567, 5.524, 0.0], [-9.567, 5.524, 0.0], [0.0, 0.0, 45.679]], "sites_fractional": [["Ga", 0.0026, 0.4996, 0.6155], ["Ga", 0.1747, 0.8277, 0.6114], ["Ga", 0.0052, 0.9976, 0.6131], ["Ga", 0.1622, 0.3269, 0.6144], ["Ga", 0.3407, 0.6687, 0.613], ["Ga", 0.3304, 0.1674, 0.6145], ["Ga", 0.5091, 0.505, 0.6151], ["Ga", 0.6713, 0.8298, 0.6151], ["Ga", 0.5025, 0.9947, 0.6115], ["Ga", 0.6638, 0.3256, 0.6115], ["Ga", 0.8395, 0.6648, 0.6163], ["Ga", 0.8383, 0.1704, 0.6138], ["N", 0.1701, 0.6604, 0.5987], ["N", 0.3371, 0.0028, 0.6005], ["N", 0.1667, 0.1653, 0.5992], ["N", 0.3354, 0.4959, 0.6025], ["N", 0.5066, 0.8308, 0.5987], ["N", 0.4989, 0.3335, 0.6002], ["N", 0.6753, 0.6649, 0.6], ["N", 0.8381, 0.001, 0.6017], ["N", 0.6689, 0.1624, 0.5986], ["N", 0.8332, 0.4963, 0.6014], ["N", 0.0034, 0.8291, 0.6002], ["N", 0.0026, 0.3355, 0.5995], ["Ga", 0.1668, 0.665, 0.5567], ["Ga", 0.3339, 0.0012, 0.5572], ["Ga", 0.1668, 0.1667, 0.5569], ["Ga", 0.3336, 0.499, 0.5581], ["Ga", 0.5011, 0.8327, 0.5567], ["Ga", 0.4993, 0.3336, 0.5574], ["Ga", 0.6681, 0.6663, 0.5576], ["Ga", 0.8336, 0.0001, 0.558], ["Ga", 0.6674, 0.1661, 0.5565], ["Ga", 0.834, 0.5004, 0.5579], ["Ga", 0.9995, 0.8322, 0.5573], ["Ga", 0.0004, 0.334, 0.5573], ["N", 0.0, 0.5, 0.5434], ["N", 0.1667, 0.8333, 0.5434], ["N", 0.0, 0.0, 0.5434], ["N", 0.1667, 0.3333, 0.5434], ["N", 0.3333, 0.6667, 0.5434], ["N", 0.3333, 0.1667, 0.5434], ["N", 0.5, 0.5, 0.5434], ["N", 0.6667, 0.8333, 0.5434], ["N", 0.5, 0.0, 0.5434], ["N", 0.6667, 0.3333, 0.5434], ["N", 0.8333, 0.6667, 0.5434], ["N", 0.8333, 0.1667, 0.5434], ["Ga", 0.0, 0.5, 0.5005], ["Ga", 0.1667, 0.8333, 0.5005], ["Ga", 0.0, 0.0, 0.5005], ["Ga", 0.1667, 0.3333, 0.5005], ["Ga", 0.3333, 0.6667, 0.5005], ["Ga", 0.3333, 0.1667, 0.5005], ["Ga", 0.5, 0.5, 0.5005], ["Ga", 0.6667, 0.8333, 0.5005], ["Ga", 0.5, 0.0, 0.5005], ["Ga", 0.6667, 0.3333, 0.5005], ["Ga", 0.8333, 0.6667, 0.5005], ["Ga", 0.8333, 0.1667, 0.5005], ["N", 0.1667, 0.6667, 0.4865], ["N", 0.3333, 1.0, 0.4865], ["N", 0.1667, 0.1667, 0.4865], ["N", 0.3333, 0.5, 0.4865], ["N", 0.5, 0.8333, 0.4865], ["N", 0.5, 0.3333, 0.4865], ["N", 0.6667, 0.6667, 0.4865], ["N", 0.8333, 1.0, 0.4865], ["N", 0.6667, 0.1667, 0.4865], ["N", 0.8333, 0.5, 0.4865], ["N", 0.0, 0.8333, 0.4865], ["N", 1.0, 0.3333, 0.4865], ["Ga", 0.1667, 0.6667, 0.4437], ["Ga", 0.3333, 1.0, 0.4437], ["Ga", 0.1667, 0.1667, 0.4437], ["Ga", 0.3333, 0.5, 0.4437], ["Ga", 0.5, 0.8333, 0.4437], ["Ga", 0.5, 0.3333, 0.4437], ["Ga", 0.6667, 0.6667, 0.4437], ["Ga", 0.8333, 1.0, 0.4437], ["Ga", 0.6667, 0.1667, 0.4437], ["Ga", 0.8333, 0.5, 0.4437], ["Ga", 0.0, 0.8333, 0.4437], ["Ga", 1.0, 0.3333, 0.4437], ["N", 0.0, 0.5, 0.4297], ["N", 0.1667, 0.8333, 0.4297], ["N", 0.0, 0.0, 0.4297], ["N", 0.1667, 0.3333, 0.4297], ["N", 0.3333, 0.6667, 0.4297], ["N", 0.3333, 0.1667, 0.4297], ["N", 0.5, 0.5, 0.4297], ["N", 0.6667, 0.8333, 0.4297], ["N", 0.5, 0.0, 0.4297], ["N", 0.6667, 0.3333, 0.4297], ["N", 0.8333, 0.6667, 0.4297], ["N", 0.8333, 0.1667, 0.4297], ["Ga", 0.0, 0.5, 0.3868], ["Ga", 0.1667, 0.8333, 0.3868], ["Ga", 0.0, 0.0, 0.3868], ["Ga", 0.1667, 0.3333, 0.3868], ["Ga", 0.3333, 0.6667, 0.3868], ["Ga", 0.3333, 0.1667, 0.3868], ["Ga", 0.5, 0.5, 0.3868], ["Ga", 0.6667, 0.8333, 0.3868], ["Ga", 0.5, 0.0, 0.3868], ["Ga", 0.6667, 0.3333, 0.3868], ["Ga", 0.8333, 0.6667, 0.3868], ["Ga", 0.8333, 0.1667, 0.3868], ["N", 0.1667, 0.6667, 0.3728], ["N", 0.3333, 1.0, 0.3728], ["N", 0.1667, 0.1667, 0.3728], ["N", 0.3333, 0.5, 0.3728], ["N", 0.5, 0.8333, 0.3728], ["N", 0.5, 0.3333, 0.3728], ["N", 0.6667, 0.6667, 0.3728], ["N", 0.8333, 1.0, 0.3728], ["N", 0.6667, 0.1667, 0.3728], ["N", 0.8333, 0.5, 0.3728], ["N", 0.0, 0.8333, 0.3728], ["N", 1.0, 0.3333, 0.3728], ["H", 0.3333, 1.0, 0.3505], ["H", 0.1667, 0.1667, 0.3505], ["H", 0.3333, 0.5, 0.3505], ["H", 0.5, 0.8333, 0.3505], ["H", 0.6667, 0.6667, 0.3505], ["H", 0.6667, 0.1667, 0.3505], ["H", 0.8333, 0.5, 0.3505], ["H", 0.0, 0.8333, 0.3505], ["H", 1.0, 0.3333, 0.3505], ["Ga", 0.9983, 0.4984, 0.9995], ["Ga", 0.1699, 0.8379, 0.0022], ["Ga", 0.994, 0.9951, 0.9998], ["Ga", 0.1595, 0.3297, 0.9996], ["Ga", 0.3304, 0.6677, 0.0007], ["Ga", 0.3306, 0.1695, 0.0014], ["Ga", 0.4917, 0.496, 0.9973], ["Ga", 0.6659, 0.8335, 0.0021], ["Ga", 0.5016, 0.0092, 0.0006], ["Ga", 0.6661, 0.3351, 0.9992], ["Ga", 0.8358, 0.663, 0.9998], ["Ga", 0.8312, 0.1662, 0.0003], ["N", 0.1638, 0.6669, 0.0138], ["N", 0.3347, 0.0048, 0.0151], ["N", 0.1614, 0.1643, 0.0139], ["N", 0.3279, 0.4989, 0.0133], ["N", 0.4972, 0.8363, 0.0143], ["N", 0.4996, 0.3354, 0.0134], ["N", 0.6645, 0.662, 0.0119], ["N", 0.8312, 0.0005, 0.0146], ["N", 0.6671, 0.1705, 0.0146], ["N", 0.8321, 0.4974, 0.0143], ["N", 0.9988, 0.8302, 0.015], ["N", 0.9979, 0.3329, 0.0144], ["Ga", 0.1659, 0.6662, 0.0569], ["Ga", 0.334, 0.0008, 0.0575], ["Ga", 0.1656, 0.1662, 0.0567], ["Ga", 0.3328, 0.4996, 0.0563], ["Ga", 0.4994, 0.834, 0.057], ["Ga", 0.5008, 0.3341, 0.0564], ["Ga", 0.6663, 0.6651, 0.0561], ["Ga", 0.8337, 0.0007, 0.0571], ["Ga", 0.6671, 0.1675, 0.0569], ["Ga", 0.8333, 0.4994, 0.0567], ["Ga", 0.9996, 0.8329, 0.0571], ["Ga", 0.9999, 0.3334, 0.0568], ["N", 0.0, 0.5, 0.0709], ["N", 0.1667, 0.8333, 0.0709], ["N", 0.0, 0.0, 0.0709], ["N", 0.1667, 0.3333, 0.0709], ["N", 0.3333, 0.6667, 0.0709], ["N", 0.3333, 0.1667, 0.0709], ["N", 0.5, 0.5, 0.0709], ["N", 0.6667, 0.8333, 0.0709], ["N", 0.5, 0.0, 0.0709], ["N", 0.6667, 0.3333, 0.0709], ["N", 0.8333, 0.6667, 0.0709], ["N", 0.8333, 0.1667, 0.0709], ["Ga", 0.0, 0.5, 0.1137], ["Ga", 0.1667, 0.8333, 0.1137], ["Ga", 0.0, 0.0, 0.1137], ["Ga", 0.1667, 0.3333, 0.1137], ["Ga", 0.3333, 0.6667, 0.1137], ["Ga", 0.3333, 0.1667, 0.1137], ["Ga", 0.5, 0.5, 0.1137], ["Ga", 0.6667, 0.8333, 0.1137], ["Ga", 0.5, 0.0, 0.1137], ["Ga", 0.6667, 0.3333, 0.1137], ["Ga", 0.8333, 0.6667, 0.1137], ["Ga", 0.8333, 0.1667, 0.1137], ["N", 0.1667, 0.6667, 0.1277], ["N", 0.3333, 1.0, 0.1277], ["N", 0.1667, 0.1667, 0.1277], ["N", 0.3333, 0.5, 0.1277], ["N", 0.5, 0.8333, 0.1277], ["N", 0.5, 0.3333, 0.1277], ["N", 0.6667, 0.6667, 0.1277], ["N", 0.8333, 1.0, 0.1277], ["N", 0.6667, 0.1667, 0.1277], ["N", 0.8333, 0.5, 0.1277], ["N", 0.0, 0.8333, 0.1277], ["N", 1.0, 0.3333, 0.1277], ["Ga", 0.1667, 0.6667, 0.1706], ["Ga", 0.3333, 1.0, 0.1706], ["Ga", 0.1667, 0.1667, 0.1706], ["Ga", 0.3333, 0.5, 0.1706], ["Ga", 0.5, 0.8333, 0.1706], ["Ga", 0.5, 0.3333, 0.1706], ["Ga", 0.6667, 0.6667, 0.1706], ["Ga", 0.8333, 1.0, 0.1706], ["Ga", 0.6667, 0.1667, 0.1706], ["Ga", 0.8333, 0.5, 0.1706], ["Ga", 0.0, 0.8333, 0.1706], ["Ga", 1.0, 0.3333, 0.1706], ["N", 0.0, 0.5, 0.1846], ["N", 0.1667, 0.8333, 0.1846], ["N", 0.0, 0.0, 0.1846], ["N", 0.1667, 0.3333, 0.1846], ["N", 0.3333, 0.6667, 0.1846], ["N", 0.3333, 0.1667, 0.1846], ["N", 0.5, 0.5, 0.1846], ["N", 0.6667, 0.8333, 0.1846], ["N", 0.5, 0.0, 0.1846], ["N", 0.6667, 0.3333, 0.1846], ["N", 0.8333, 0.6667, 0.1846], ["N", 0.8333, 0.1667, 0.1846], ["Ga", 0.0, 0.5, 0.2274], ["Ga", 0.1667, 0.8333, 0.2274], ["Ga", 0.0, 0.0, 0.2274], ["Ga", 0.1667, 0.3333, 0.2274], ["Ga", 0.3333, 0.6667, 0.2274], ["Ga", 0.3333, 0.1667, 0.2274], ["Ga", 0.5, 0.5, 0.2274], ["Ga", 0.6667, 0.8333, 0.2274], ["Ga", 0.5, 0.0, 0.2274], ["Ga", 0.6667, 0.3333, 0.2274], ["Ga", 0.8333, 0.6667, 0.2274], ["Ga", 0.8333, 0.1667, 0.2274], ["N", 0.1667, 0.6667, 0.2414], ["N", 0.3333, 1.0, 0.2414], ["N", 0.1667, 0.1667, 0.2414], ["N", 0.3333, 0.5, 0.2414], ["N", 0.5, 0.8333, 0.2414], ["N", 0.5, 0.3333, 0.2414], ["N", 0.6667, 0.6667, 0.2414], ["N", 0.8333, 1.0, 0.2414], ["N", 0.6667, 0.1667, 0.2414], ["N", 0.8333, 0.5, 0.2414], ["N", 0.0, 0.8333, 0.2414], ["N", 1.0, 0.3333, 0.2414], ["H", 0.3333, 1.0, 0.2638], ["H", 0.1667, 0.1667, 0.2638], ["H", 0.3333, 0.5, 0.2638], ["H", 0.5, 0.8333, 0.2638], ["H", 0.6667, 0.6667, 0.2638], ["H", 0.6667, 0.1667, 0.2638], ["H", 0.8333, 0.5, 0.2638], ["H", 0.0, 0.8333, 0.2638], ["H", 1.0, 0.3333, 0.2638], ["O", 0.9919, 0.6135, 0.8466], ["N", 0.2895, 0.3466, 0.8014], ["O", 0.3204, 0.2114, 0.6548], ["O", 0.1835, 0.8804, 0.9616], ["O", 0.9275, 0.2617, 0.7094], ["Al", 0.2465, 0.6253, 0.9263], ["O", 0.15, 0.8951, 0.86], ["O", 0.6877, 0.3419, 0.9583], ["O", 0.1663, 0.3167, 0.8596], ["O", 0.9807, 0.0463, 0.7029], ["O", 0.2021, 0.2558, 0.7071], ["Al", 0.1692, 0.7846, 0.7238], ["Al", 0.877, 0.0937, 0.7852], ["O", 0.3221, 0.1676, 0.9601], ["O", 0.0458, 0.603, 0.7163], ["Al", 0.1979, 0.6385, 0.6723], ["O", 0.0693, 0.8517, 0.7042], ["Al", 0.3033, 0.1781, 0.8901], ["Al", 0.8479, 0.4856, 0.9393], ["Al", 0.1406, 0.5099, 0.7285], ["N", 0.5032, 0.0277, 0.9576], ["N", 0.8156, 0.7291, 0.8562], ["O", 0.8292, 0.2132, 0.6532], ["O", 0.8941, 0.8176, 0.7512], ["Al", 0.0109, 0.8277, 0.949], ["Al", 0.257, 0.2671, 0.9402], ["Al", 0.9793, 0.0509, 0.9007], ["Al", 0.9227, 0.8764, 0.7141], ["O", 0.3649, 0.0256, 0.8096], ["O", 0.2357, 0.7606, 0.9119], ["O", 0.6657, 0.4395, 0.8492], ["O", 0.0958, 0.2671, 0.6533], ["Al", 0.65, 0.3837, 0.7233], ["Al", 0.694, 0.3617, 0.7786], ["O", 0.9457, 0.1889, 0.906], ["O", 0.3077, 0.6302, 0.748], ["O", 0.6333, 0.839, 0.8595], ["Al", 0.4769, 0.5177, 0.9223], ["O", 0.8493, 0.3541, 0.8628], ["O", 0.7714, 0.0866, 0.7574], ["Al", 0.3267, 0.3613, 0.8403], ["Al", 0.9849, 0.934, 0.7803], ["N", 0.6607, 0.4924, 0.7559], ["O", 0.6924, 0.2791, 0.7452], ["O", 0.5398, 0.7878, 0.6997], ["O", 0.1308, 0.2987, 0.9589], ["O", 0.9583, 0.9415, 0.9619], ["O", 0.4728, 0.5447, 0.7109], ["O", 0.372, 0.3227, 0.7535], ["Al", 0.7626, 0.2387, 0.8331], ["O", 0.4621, 0.5393, 0.8518], ["Al", 0.9965, 0.19, 0.8475], ["Al", 0.4932, 0.4353, 0.7823], ["Al", 0.1378, 0.154, 0.6739], ["N", 0.3529, 0.3536, 0.905], ["O", 0.6275, 0.0931, 0.7015], ["Al", 0.6836, 0.1844, 0.9411], ["N", 0.8106, 0.9194, 0.8044], ["O", 0.6541, 0.6468, 0.9174], ["Al", 0.6816, 0.813, 0.9274], ["O", 0.0997, 0.3685, 0.7518], ["Al", 0.1854, 0.8656, 0.8948], ["Al", 0.1337, 0.368, 0.7902], ["Al", 0.9901, 0.3214, 0.9384], ["O", 0.1242, 0.4538, 0.9136], ["O", 0.1801, 0.4876, 0.693], ["Al", 0.6409, 0.5786, 0.8415], ["Al", 0.0339, 0.1964, 0.7288], ["Al", 0.1433, 0.6104, 0.8345], ["O", 0.2365, 0.7749, 0.8156], ["O", 0.3383, 0.7023, 0.9602], ["O", 0.0595, 0.9923, 0.6525], ["O", 0.5586, 0.8566, 0.9146], ["O", 0.2213, 0.8006, 0.7614], ["Al", 0.2265, 0.1938, 0.7739], ["Al", 0.0015, 0.3378, 0.6733], ["Al", 0.4916, 0.8589, 0.9492], ["Al", 0.4697, 0.1889, 0.8274], ["O", 0.8813, 0.6518, 0.9598], ["O", 0.3631, 0.224, 0.8522], ["Al", 0.2479, 0.4547, 0.8877], ["O", 0.4892, 0.3107, 0.7035], ["O", 0.1475, 0.118, 0.913], ["Al", 0.9985, 0.7795, 0.8419], ["Al", 0.3746, 0.3648, 0.7172], ["O", 0.5803, 0.12, 0.8369], ["Al", 0.0587, 0.8426, 0.6651], ["O", 0.8303, 0.5541, 0.903], ["O", 0.8386, 0.3335, 0.9204], ["O", 0.8138, 0.1292, 0.8541], ["O", 0.2566, 0.586, 0.858], ["O", 0.7552, 0.7229, 0.7059], ["Al", 0.4437, 0.7062, 0.8486], ["Al", 0.2063, 0.8975, 0.7928], ["Al", 0.8289, 0.4991, 0.866], ["O", 0.5277, 0.9906, 0.6516], ["Al", 0.4574, 0.8532, 0.6777], ["O", 0.9007, 0.6837, 0.6575], ["Al", 0.4675, 0.6819, 0.7301], ["O", 0.8268, 0.1777, 0.9601], ["O", 0.1866, 0.02, 0.7719], ["Al", 0.9172, 0.5558, 0.6809], ["O", 0.7611, 0.44, 0.6943], ["O", 0.7987, 0.3358, 0.8019], ["N", 0.4661, 0.7815, 0.8069], ["O", 0.0273, 0.8352, 0.8053], ["O", 0.8327, 0.89, 0.9075], ["O", 0.3572, 0.6993, 0.653], ["Al", 0.6053, 0.6741, 0.681], ["Al", 0.8297, 0.7192, 0.8982], ["Al", 0.8056, 0.8915, 0.8457], ["O", 0.9974, 0.4819, 0.9591], ["O", 0.4365, 0.4576, 0.9588], ["O", 0.1587, 0.5335, 0.8006], ["O", 0.5328, 0.3104, 0.7985], ["N", 0.0186, 0.5049, 0.657], ["O", 0.6747, 0.7976, 0.6531], ["O", 0.9831, 0.2381, 0.8111], ["Al", 0.7523, 0.1733, 0.7284], ["O", 0.3271, 0.0408, 0.9066], ["Al", 0.6251, 0.7778, 0.7937], ["O", 0.2968, 0.7933, 0.6987], ["Al", 0.6583, 0.1542, 0.6666], ["O", 0.1827, 0.8073, 0.6515], ["Al", 0.8221, 0.2273, 0.8894], ["Al", 0.5799, 0.9475, 0.8819], ["Al", 0.723, 0.6708, 0.7442], ["Al", 0.4985, 0.3302, 0.6656], ["O", 0.9729, 0.0294, 0.8606], ["O", 0.0151, 0.8169, 0.911], ["Al", 0.431, 0.9222, 0.8255], ["O", 0.6321, 0.8322, 0.9627], ["O", 0.3807, 0.5987, 0.9097], ["O", 0.6046, 0.2688, 0.6505], ["O", 0.5436, 0.5053, 0.6562], ["Al", 0.3391, 0.0262, 0.9455], ["O", 0.65, 0.1094, 0.9016], ["O", 0.6032, 0.7283, 0.7559], ["N", 0.0356, 0.1204, 0.7659], ["O", 0.4252, 0.8634, 0.8615], ["Al", 0.2911, 0.6996, 0.7837], ["O", 0.6026, 0.6042, 0.8042]]}, "structure_after_r2scan": {"lattice_angstrom": [[9.567, 5.524, 0.0], [-9.567, 5.524, 0.0], [0.0, 0.0, 45.679]], "sites_fractional": [["Ga", 0.0008, 0.4999, 0.6161], ["Ga", 0.1727, 0.8285, 0.612], ["Ga", 0.0033, 0.9981, 0.6135], ["Ga", 0.1602, 0.3267, 0.615], ["Ga", 0.3385, 0.6694, 0.6136], ["Ga", 0.3281, 0.1676, 0.615], ["Ga", 0.5071, 0.5053, 0.6155], ["Ga", 0.6691, 0.8292, 0.6154], ["Ga", 0.5007, 0.995, 0.6121], ["Ga", 0.6612, 0.3255, 0.6122], ["Ga", 0.8375, 0.665, 0.6166], ["Ga", 0.8362, 0.1708, 0.6145], ["N", 0.1684, 0.6615, 0.5991], ["N", 0.3355, 0.0034, 0.6008], ["N", 0.165, 0.1657, 0.5993], ["N", 0.3332, 0.4963, 0.6027], ["N", 0.5045, 0.8311, 0.599], ["N", 0.4967, 0.3334, 0.6004], ["N", 0.6734, 0.6645, 0.6001], ["N", 0.8361, 0.0015, 0.602], ["N", 0.6671, 0.1629, 0.599], ["N", 0.8309, 0.496, 0.6017], ["N", 0.0016, 0.8296, 0.6003], ["N", 0.0009, 0.3354, 0.5999], ["Ga", 0.1666, 0.665, 0.5571], ["Ga", 0.3339, 0.0013, 0.5575], ["Ga", 0.1666, 0.1669, 0.5572], ["Ga", 0.3333, 0.499, 0.5585], ["Ga", 0.501, 0.8327, 0.557], ["Ga", 0.4992, 0.3337, 0.5577], ["Ga", 0.6681, 0.6663, 0.5578], ["Ga", 0.8334, 0.0001, 0.5583], ["Ga", 0.6673, 0.1661, 0.5569], ["Ga", 0.8338, 0.5005, 0.5582], ["Ga", 0.9993, 0.8322, 0.5575], ["Ga", 0.0003, 0.3341, 0.5577], ["N", 0.0, 0.5, 0.5434], ["N", 0.1667, 0.8333, 0.5434], ["N", 0.0, 0.0, 0.5434], ["N", 0.1667, 0.3333, 0.5434], ["N", 0.3333, 0.6667, 0.5434], ["N", 0.3333, 0.1667, 0.5434], ["N", 0.5, 0.5, 0.5434], ["N", 0.6667, 0.8333, 0.5434], ["N", 0.5, 0.0, 0.5434], ["N", 0.6667, 0.3333, 0.5434], ["N", 0.8333, 0.6667, 0.5434], ["N", 0.8333, 0.1667, 0.5434], ["Ga", 0.0, 0.5, 0.5005], ["Ga", 0.1667, 0.8333, 0.5005], ["Ga", 0.0, 0.0, 0.5005], ["Ga", 0.1667, 0.3333, 0.5005], ["Ga", 0.3333, 0.6667, 0.5005], ["Ga", 0.3333, 0.1667, 0.5005], ["Ga", 0.5, 0.5, 0.5005], ["Ga", 0.6667, 0.8333, 0.5005], ["Ga", 0.5, 0.0, 0.5005], ["Ga", 0.6667, 0.3333, 0.5005], ["Ga", 0.8333, 0.6667, 0.5005], ["Ga", 0.8333, 0.1667, 0.5005], ["N", 0.1667, 0.6667, 0.4865], ["N", 0.3333, 1.0, 0.4865], ["N", 0.1667, 0.1667, 0.4865], ["N", 0.3333, 0.5, 0.4865], ["N", 0.5, 0.8333, 0.4865], ["N", 0.5, 0.3333, 0.4865], ["N", 0.6667, 0.6667, 0.4865], ["N", 0.8333, 1.0, 0.4865], ["N", 0.6667, 0.1667, 0.4865], ["N", 0.8333, 0.5, 0.4865], ["N", 0.0, 0.8333, 0.4865], ["N", 1.0, 0.3333, 0.4865], ["Ga", 0.1667, 0.6667, 0.4437], ["Ga", 0.3333, 1.0, 0.4437], ["Ga", 0.1667, 0.1667, 0.4437], ["Ga", 0.3333, 0.5, 0.4437], ["Ga", 0.5, 0.8333, 0.4437], ["Ga", 0.5, 0.3333, 0.4437], ["Ga", 0.6667, 0.6667, 0.4437], ["Ga", 0.8333, 1.0, 0.4437], ["Ga", 0.6667, 0.1667, 0.4437], ["Ga", 0.8333, 0.5, 0.4437], ["Ga", 0.0, 0.8333, 0.4437], ["Ga", 1.0, 0.3333, 0.4437], ["N", 0.0, 0.5, 0.4297], ["N", 0.1667, 0.8333, 0.4297], ["N", 0.0, 0.0, 0.4297], ["N", 0.1667, 0.3333, 0.4297], ["N", 0.3333, 0.6667, 0.4297], ["N", 0.3333, 0.1667, 0.4297], ["N", 0.5, 0.5, 0.4297], ["N", 0.6667, 0.8333, 0.4297], ["N", 0.5, 0.0, 0.4297], ["N", 0.6667, 0.3333, 0.4297], ["N", 0.8333, 0.6667, 0.4297], ["N", 0.8333, 0.1667, 0.4297], ["Ga", 0.0, 0.5, 0.3868], ["Ga", 0.1667, 0.8333, 0.3868], ["Ga", 0.0, 0.0, 0.3868], ["Ga", 0.1667, 0.3333, 0.3868], ["Ga", 0.3333, 0.6667, 0.3868], ["Ga", 0.3333, 0.1667, 0.3868], ["Ga", 0.5, 0.5, 0.3868], ["Ga", 0.6667, 0.8333, 0.3868], ["Ga", 0.5, 0.0, 0.3868], ["Ga", 0.6667, 0.3333, 0.3868], ["Ga", 0.8333, 0.6667, 0.3868], ["Ga", 0.8333, 0.1667, 0.3868], ["N", 0.1667, 0.6667, 0.3728], ["N", 0.3333, 1.0, 0.3728], ["N", 0.1667, 0.1667, 0.3728], ["N", 0.3333, 0.5, 0.3728], ["N", 0.5, 0.8333, 0.3728], ["N", 0.5, 0.3333, 0.3728], ["N", 0.6667, 0.6667, 0.3728], ["N", 0.8333, 1.0, 0.3728], ["N", 0.6667, 0.1667, 0.3728], ["N", 0.8333, 0.5, 0.3728], ["N", 0.0, 0.8333, 0.3728], ["N", 1.0, 0.3333, 0.3728], ["H", 0.3333, 1.0, 0.3505], ["H", 0.1667, 0.1667, 0.3505], ["H", 0.3333, 0.5, 0.3505], ["H", 0.5, 0.8333, 0.3505], ["H", 0.6667, 0.6667, 0.3505], ["H", 0.6667, 0.1667, 0.3505], ["H", 0.8333, 0.5, 0.3505], ["H", 0.0, 0.8333, 0.3505], ["H", 1.0, 0.3333, 0.3505], ["Ga", 0.9994, 0.5004, 0.9995], ["Ga", 0.1707, 0.8402, 0.002], ["Ga", 0.9949, 0.9971, 0.9997], ["Ga", 0.1609, 0.332, 0.9993], ["Ga", 0.3315, 0.6699, 0.0005], ["Ga", 0.3317, 0.1721, 0.0011], ["Ga", 0.4925, 0.4983, 0.9972], ["Ga", 0.667, 0.8357, 0.0018], ["Ga", 0.5026, 0.0115, 0.0005], ["Ga", 0.6674, 0.3374, 0.9991], ["Ga", 0.8367, 0.6649, 0.9998], ["Ga", 0.8326, 0.1685, 0.0], ["N", 0.1651, 0.6694, 0.0137], ["N", 0.3355, 0.0073, 0.015], ["N", 0.1625, 0.1666, 0.0138], ["N", 0.3288, 0.5012, 0.0133], ["N", 0.4983, 0.8384, 0.0143], ["N", 0.5008, 0.3377, 0.0133], ["N", 0.6655, 0.6642, 0.0119], ["N", 0.8321, 0.0025, 0.0145], ["N", 0.6686, 0.1727, 0.0145], ["N", 0.8334, 0.4995, 0.0144], ["N", 0.9997, 0.8321, 0.015], ["N", 0.9992, 0.3347, 0.0142], ["Ga", 0.166, 0.6663, 0.0566], ["Ga", 0.334, 0.0011, 0.0573], ["Ga", 0.1656, 0.1664, 0.0566], ["Ga", 0.3327, 0.4997, 0.0562], ["Ga", 0.4994, 0.8342, 0.0568], ["Ga", 0.5008, 0.3343, 0.0562], ["Ga", 0.6664, 0.6651, 0.0559], ["Ga", 0.8338, 0.0009, 0.0569], ["Ga", 0.6672, 0.1677, 0.0568], ["Ga", 0.8334, 0.4996, 0.0567], ["Ga", 0.9996, 0.8329, 0.0571], ["Ga", 0.0, 0.3335, 0.0566], ["N", 0.0, 0.5, 0.0709], ["N", 0.1667, 0.8333, 0.0709], ["N", 0.0, 0.0, 0.0709], ["N", 0.1667, 0.3333, 0.0709], ["N", 0.3333, 0.6667, 0.0709], ["N", 0.3333, 0.1667, 0.0709], ["N", 0.5, 0.5, 0.0709], ["N", 0.6667, 0.8333, 0.0709], ["N", 0.5, 0.0, 0.0709], ["N", 0.6667, 0.3333, 0.0709], ["N", 0.8333, 0.6667, 0.0709], ["N", 0.8333, 0.1667, 0.0709], ["Ga", 0.0, 0.5, 0.1137], ["Ga", 0.1667, 0.8333, 0.1137], ["Ga", 0.0, 0.0, 0.1137], ["Ga", 0.1667, 0.3333, 0.1137], ["Ga", 0.3333, 0.6667, 0.1137], ["Ga", 0.3333, 0.1667, 0.1137], ["Ga", 0.5, 0.5, 0.1137], ["Ga", 0.6667, 0.8333, 0.1137], ["Ga", 0.5, 0.0, 0.1137], ["Ga", 0.6667, 0.3333, 0.1137], ["Ga", 0.8333, 0.6667, 0.1137], ["Ga", 0.8333, 0.1667, 0.1137], ["N", 0.1667, 0.6667, 0.1277], ["N", 0.3333, 1.0, 0.1277], ["N", 0.1667, 0.1667, 0.1277], ["N", 0.3333, 0.5, 0.1277], ["N", 0.5, 0.8333, 0.1277], ["N", 0.5, 0.3333, 0.1277], ["N", 0.6667, 0.6667, 0.1277], ["N", 0.8333, 1.0, 0.1277], ["N", 0.6667, 0.1667, 0.1277], ["N", 0.8333, 0.5, 0.1277], ["N", 0.0, 0.8333, 0.1277], ["N", 1.0, 0.3333, 0.1277], ["Ga", 0.1667, 0.6667, 0.1706], ["Ga", 0.3333, 1.0, 0.1706], ["Ga", 0.1667, 0.1667, 0.1706], ["Ga", 0.3333, 0.5, 0.1706], ["Ga", 0.5, 0.8333, 0.1706], ["Ga", 0.5, 0.3333, 0.1706], ["Ga", 0.6667, 0.6667, 0.1706], ["Ga", 0.8333, 1.0, 0.1706], ["Ga", 0.6667, 0.1667, 0.1706], ["Ga", 0.8333, 0.5, 0.1706], ["Ga", 0.0, 0.8333, 0.1706], ["Ga", 1.0, 0.3333, 0.1706], ["N", 0.0, 0.5, 0.1846], ["N", 0.1667, 0.8333, 0.1846], ["N", 0.0, 0.0, 0.1846], ["N", 0.1667, 0.3333, 0.1846], ["N", 0.3333, 0.6667, 0.1846], ["N", 0.3333, 0.1667, 0.1846], ["N", 0.5, 0.5, 0.1846], ["N", 0.6667, 0.8333, 0.1846], ["N", 0.5, 0.0, 0.1846], ["N", 0.6667, 0.3333, 0.1846], ["N", 0.8333, 0.6667, 0.1846], ["N", 0.8333, 0.1667, 0.1846], ["Ga", 0.0, 0.5, 0.2274], ["Ga", 0.1667, 0.8333, 0.2274], ["Ga", 0.0, 0.0, 0.2274], ["Ga", 0.1667, 0.3333, 0.2274], ["Ga", 0.3333, 0.6667, 0.2274], ["Ga", 0.3333, 0.1667, 0.2274], ["Ga", 0.5, 0.5, 0.2274], ["Ga", 0.6667, 0.8333, 0.2274], ["Ga", 0.5, 0.0, 0.2274], ["Ga", 0.6667, 0.3333, 0.2274], ["Ga", 0.8333, 0.6667, 0.2274], ["Ga", 0.8333, 0.1667, 0.2274], ["N", 0.1667, 0.6667, 0.2414], ["N", 0.3333, 1.0, 0.2414], ["N", 0.1667, 0.1667, 0.2414], ["N", 0.3333, 0.5, 0.2414], ["N", 0.5, 0.8333, 0.2414], ["N", 0.5, 0.3333, 0.2414], ["N", 0.6667, 0.6667, 0.2414], ["N", 0.8333, 1.0, 0.2414], ["N", 0.6667, 0.1667, 0.2414], ["N", 0.8333, 0.5, 0.2414], ["N", 0.0, 0.8333, 0.2414], ["N", 1.0, 0.3333, 0.2414], ["H", 0.3333, 1.0, 0.2638], ["H", 0.1667, 0.1667, 0.2638], ["H", 0.3333, 0.5, 0.2638], ["H", 0.5, 0.8333, 0.2638], ["H", 0.6667, 0.6667, 0.2638], ["H", 0.6667, 0.1667, 0.2638], ["H", 0.8333, 0.5, 0.2638], ["H", 0.0, 0.8333, 0.2638], ["H", 1.0, 0.3333, 0.2638], ["O", 0.9912, 0.6157, 0.8468], ["N", 0.2875, 0.3481, 0.8015], ["O", 0.3168, 0.2121, 0.6551], ["O", 0.1844, 0.8846, 0.9617], ["O", 0.9229, 0.2597, 0.7098], ["Al", 0.2485, 0.6292, 0.926], ["O", 0.1496, 0.8981, 0.8602], ["O", 0.6902, 0.3449, 0.9584], ["O", 0.1665, 0.3196, 0.8597], ["O", 0.9777, 0.0477, 0.7033], ["O", 0.1995, 0.258, 0.7073], ["Al", 0.1667, 0.7866, 0.7245], ["Al", 0.8756, 0.0939, 0.7853], ["O", 0.3227, 0.1704, 0.9601], ["O", 0.045, 0.6049, 0.7163], ["Al", 0.1949, 0.6405, 0.6731], ["O", 0.0663, 0.8527, 0.7046], ["Al", 0.3036, 0.1816, 0.8899], ["Al", 0.8499, 0.4886, 0.9391], ["Al", 0.1395, 0.5122, 0.7291], ["N", 0.5044, 0.0312, 0.9577], ["N", 0.8163, 0.7321, 0.8564], ["O", 0.8263, 0.2146, 0.6537], ["O", 0.8923, 0.8184, 0.7517], ["Al", 0.0116, 0.8303, 0.9489], ["Al", 0.2588, 0.2706, 0.9398], ["Al", 0.9807, 0.0543, 0.9007], ["Al", 0.92, 0.8782, 0.7149], ["O", 0.3636, 0.0269, 0.8098], ["O", 0.237, 0.7647, 0.9119], ["O", 0.6648, 0.4426, 0.8501], ["O", 0.0916, 0.2671, 0.6536], ["Al", 0.6468, 0.3843, 0.7237], ["Al", 0.6918, 0.3635, 0.7788], ["O", 0.9463, 0.1915, 0.9061], ["O", 0.3068, 0.6329, 0.7483], ["O", 0.6338, 0.8405, 0.8596], ["Al", 0.4778, 0.5202, 0.9223], ["O", 0.8494, 0.3572, 0.863], ["O", 0.7684, 0.0858, 0.7578], ["Al", 0.3267, 0.3641, 0.8403], ["Al", 0.9843, 0.9356, 0.7806], ["N", 0.6588, 0.4937, 0.7562], ["O", 0.6892, 0.2796, 0.7455], ["O", 0.5372, 0.7884, 0.6999], ["O", 0.131, 0.3001, 0.9587], ["O", 0.9574, 0.9421, 0.9621], ["O", 0.4701, 0.5458, 0.7111], ["O", 0.3701, 0.324, 0.7538], ["Al", 0.7624, 0.242, 0.8332], ["O", 0.462, 0.5419, 0.8519], ["Al", 0.9965, 0.1928, 0.8475], ["Al", 0.491, 0.4368, 0.7826], ["Al", 0.1344, 0.1549, 0.6745], ["N", 0.3549, 0.3568, 0.9048], ["O", 0.6237, 0.093, 0.7022], ["Al", 0.6848, 0.1875, 0.9409], ["N", 0.8104, 0.9203, 0.8044], ["O", 0.6555, 0.6497, 0.9178], ["Al", 0.6828, 0.8166, 0.9273], ["O", 0.0981, 0.3709, 0.7521], ["Al", 0.1864, 0.8691, 0.8947], ["Al", 0.1327, 0.3706, 0.7905], ["Al", 0.9915, 0.3242, 0.9382], ["O", 0.1262, 0.4571, 0.9136], ["O", 0.1768, 0.4894, 0.6935], ["Al", 0.6409, 0.5815, 0.8417], ["Al", 0.0319, 0.1979, 0.7294], ["Al", 0.1428, 0.6129, 0.8348], ["O", 0.2354, 0.7769, 0.816], ["O", 0.3396, 0.7059, 0.9601], ["O", 0.0581, 0.9941, 0.6527], ["O", 0.5608, 0.8611, 0.9144], ["O", 0.2186, 0.8009, 0.7618], ["Al", 0.2252, 0.1948, 0.7742], ["Al", 0.9987, 0.3383, 0.6741], ["Al", 0.4926, 0.8624, 0.9487], ["Al", 0.4682, 0.1903, 0.8273], ["O", 0.8839, 0.6541, 0.96], ["O", 0.3625, 0.2263, 0.8521], ["Al", 0.2502, 0.4579, 0.8877], ["O", 0.4856, 0.311, 0.704], ["O", 0.1486, 0.1214, 0.913], ["Al", 0.9985, 0.7819, 0.8422], ["Al", 0.3718, 0.3662, 0.7177], ["O", 0.5803, 0.1228, 0.8368], ["Al", 0.0559, 0.8439, 0.6656], ["O", 0.8324, 0.5577, 0.9031], ["O", 0.84, 0.3363, 0.9204], ["O", 0.8137, 0.1322, 0.8541], ["O", 0.2565, 0.5888, 0.8582], ["O", 0.753, 0.7244, 0.7064], ["Al", 0.4435, 0.7086, 0.8486], ["Al", 0.2047, 0.8989, 0.7931], ["Al", 0.8288, 0.5018, 0.8662], ["O", 0.5258, 0.9914, 0.6521], ["Al", 0.4548, 0.8547, 0.6784], ["O", 0.899, 0.6843, 0.6576], ["Al", 0.4661, 0.6831, 0.7305], ["O", 0.828, 0.1811, 0.96], ["O", 0.1855, 0.0212, 0.772], ["Al", 0.9141, 0.5566, 0.6815], ["O", 0.7581, 0.44, 0.6947], ["O", 0.7978, 0.3394, 0.8021], ["N", 0.4657, 0.784, 0.807], ["O", 0.0256, 0.8359, 0.8056], ["O", 0.8346, 0.8934, 0.9077], ["O", 0.3535, 0.7014, 0.6534], ["Al", 0.6031, 0.6747, 0.6815], ["Al", 0.8305, 0.7223, 0.8983], ["Al", 0.8063, 0.8948, 0.8458], ["O", 0.9978, 0.4832, 0.9592], ["O", 0.4367, 0.4603, 0.9589], ["O", 0.1569, 0.5358, 0.8008], ["O", 0.5305, 0.3116, 0.7985], ["N", 0.0162, 0.5057, 0.6575], ["O", 0.6721, 0.7965, 0.6532], ["O", 0.9823, 0.2391, 0.8111], ["Al", 0.7487, 0.1728, 0.7291], ["O", 0.3276, 0.0445, 0.9066], ["Al", 0.624, 0.7795, 0.794], ["O", 0.2939, 0.796, 0.6991], ["Al", 0.6554, 0.1549, 0.6674], ["O", 0.1794, 0.8082, 0.652], ["Al", 0.8231, 0.23, 0.8894], ["Al", 0.5813, 0.9507, 0.8815], ["Al", 0.7209, 0.6722, 0.7448], ["Al", 0.4948, 0.33, 0.6662], ["O", 0.9736, 0.0326, 0.8606], ["O", 0.016, 0.8191, 0.911], ["Al", 0.4303, 0.9243, 0.8256], ["O", 0.6329, 0.8361, 0.9625], ["O", 0.3827, 0.6024, 0.9097], ["O", 0.6002, 0.2679, 0.651], ["O", 0.5412, 0.5053, 0.6564], ["Al", 0.34, 0.0296, 0.9453], ["O", 0.6508, 0.1121, 0.9016], ["O", 0.6018, 0.7306, 0.7561], ["N", 0.034, 0.1207, 0.766], ["O", 0.4254, 0.8662, 0.8616], ["Al", 0.2905, 0.7021, 0.7842], ["O", 0.6022, 0.6059, 0.8044]]}, "definitions": "The barrier for holes is the channel's valence edge less the insulator's, and that for electrons is the insulator's conduction edge less the channel's. By our own rule, the glass's valence edge passes over one filled level for every 20 anions, which in oxides usually puts it 0.2 to 0.7 eV under the highest, and with nitrogen can put it further. Its conduction edge passes over up to as many empty levels that are spread over fewer than ten atoms.", "run_times": ["r²SCAN and HSE06 on the channel's crystal (4 atoms): 11 s on 16 vCPUs (Intel Xeon).", "melt, quench and vibrations of the glass with PET-MAD, 6 runs (124 atoms): 1,336 to 3,092 s each on 4 vCPUs (AMD EPYC, Intel Xeon).", "r²SCAN relaxation of the glass in the DFT code, 6 runs (124 atoms): 96 to 401 s each on 16 vCPUs (AMD EPYC, Intel Xeon).", "levels of the glass in the DFT code, once with HSE06 and twice with dielectric-dependent PBE0, 6 runs (124 atoms): 102 to 258 s each on 16 vCPUs (AMD EPYC, Intel Xeon).", "melt and quench of the insulator on the channel with PET-MAD, 10 runs (310 atoms): 730 to 1,900 s each on 16 vCPUs (AMD EPYC, Intel Xeon).", "r²SCAN relaxation of the stack in the DFT code, 10 runs (400 atoms): 279 to 540 s each on 16 vCPUs (AMD EPYC, Intel Xeon)."]}